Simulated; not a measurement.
{"formula": "NpOBr4", "space_group": "I4/m", "property": "altermagnetism and spin splitting", "method": {"name": "r²SCAN+rVV10", "program": "dft", "known_error": "Its classing of a given order agreed with a second analysis for all 137 antiferromagnets in our tests, so it is as sure as the calculated order and structure."}, "notes": ["The values leave out spin–orbit coupling.", "The remaining notes are on the crystal's structure and ground state.", "A partly filled 5f shell has several states in r²SCAN, and a calculation can end in one that is up to 0.1 eV per atom above the lowest, with another gap and another ranking of the magnetic orders.", "The moments on neptunium are the spins alone, without the orbital moment, which opposes the spin and is usually as large or larger. The real moments on neptunium, and their order, may be quite different, or they may vanish.", "r²SCAN puts the filled 5f levels of neptunium too high and the empty ones too low, so the real gap may be much wider than r²SCAN's, as it was by 1.5 to 2 eV in our tests of three dioxides.", "With spin–orbit coupling a gap in r²SCAN+rVV10 is usually too narrow, so it needn't be nearer the real one than the gap without.", "r²SCAN+rVV10 can choose the wrong magnetic order, or give one to a crystal that really has none."], "values": {"is_altermagnet": false, "largest_spin_moment_within_a_sphere_μB": 1.26}, "structure": {"cell": {"a": 9.384, "c": 4.051}, "sites": [["Np", "2a", 0, 0, 0], ["O", "2b", 0, 0, 0.5], ["Br", "8h", 0.0725, 0.2697, 0]], "relaxed_in": "r²SCAN+rVV10", "starting_structure": "a calculated one from the Alexandria database"}, "ground_state": {"method": "r²SCAN+rVV10", "program": "dft", "energy_above_hull_meV_per_atom": 60, "magnetic_order": "antiferromagnetic"}, "notes_on_the_results": {"notes": ["In the calculated order, spins are opposed in all of the Np–Np pairs at 4.05 Å. The real crystal's pattern can be another.", "It isn't an altermagnet, since a translation takes one spin's atoms to the other's, which makes the two spins' bands the same at every k-point. None of the orders that were searched is one."]}}